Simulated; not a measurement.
{"formula": "Ba8HfTi7O24", "space_group": "I4mm", "property": "orbital make-up of the electronic states", "method": {"name": "r²SCAN, with Löwdin's projections of the states", "program": "our DFT code", "known_error": "In our tests on 61 crystals, our DFT code and VASP agreed within 0.05 eV on a centre and 1 point on a share nine times in ten, but another choice of orbitals often changes a share by 10 to 60% of itself, and typically moves a centre by 0.1 eV, or by 0.3 for an early metal's d and 0.7 for a metal's p."}, "notes": ["Our DFT code projects the states on free atoms' orbitals, made orthogonal by Löwdin's method, and our own script averages over energy, so counts and shares are approximate.", "A shell's centre is the mean energy of the middle 80% of its filled states, over all its element's atoms, and its marks are the means around their 10% and 90% points. Its count includes its share of the bonds, so a formally empty shell has one too.", "What a shell has below the lowest energy that is counted, as in the 2s bands of N, O and F, is left out, so its count can be short.", "Energies are from the valence-band top, and states are counted down to −12 eV, or −17 for Ba 5p. A shell may have gaps between its marks, so its centre is a mean and needn't be a level. Weight in a distant band can pull a mark far out, and the centre too.", "The shares of the highest filled and the lowest empty state are means over any states that are degenerate with them. Those within 0.3 eV can differ, since a flatter band nearby can outweigh that state.", "The rest of the states lies in shells that aren't named, such as most elements' outer s, or in no orbital, as between the atoms. Most metals' empty p shells aren't projected on, so their neighbours' counts and shares take in part of that weight.", "The empty d shell of Ba is projected on for the shares, and not for the counts.", "The d shell of Ba is wide enough to take in part of the neighbours' states, so its weight in the filled states can be too high.", "These states are calculated without spin–orbit coupling, which would split Ba 5p and Hf 5d.", "The remaining notes are on the crystal's structure and ground state.", "The gap in r²SCAN is typically 20 to 30% too narrow, by our tests."], "values": {"filled_shells": {"Ba 5p": {"electrons_per_atom": 5.9, "centre_eV": -10.25, "lower_mark_eV": -10.6, "upper_mark_eV": -8.5}, "Hf 5d": {"electrons_per_atom": 1.8, "centre_eV": -3.18, "lower_mark_eV": -5.8, "upper_mark_eV": -1.7}, "Ti 3d": {"electrons_per_atom": 2.0, "centre_eV": -3.0, "lower_mark_eV": -4.1, "upper_mark_eV": -1.7}, "O 2p": {"electrons_per_atom": 5.1, "centre_eV": -2.1, "lower_mark_eV": -3.8, "upper_mark_eV": -0.6}}, "shares_within_0.3_eV_of_the_valence_band_top_percent": {"O 2p": 97, "Ba 5d": 2, "the rest": 1}, "shares_within_0.3_eV_of_the_conduction_band_bottom_percent": {"Ti 3d": 93, "O 2p": 4, "Ba 5d": 2}, "shares_of_the_highest_filled_state_percent": {"O 2p": 99, "the rest": 1}, "shares_of_the_lowest_empty_state_percent": {"Ti 3d": 97, "Ba 5d": 3}}, "structure": {"cell": {"a": 8.004, "c": 16.408}, "sites": [["Ba", "8c", 0.2456, 0.2456, 0], ["Ba", "8c", 0.2483, 0.2483, 0.2525], ["Hf", "2a", 0, 0, 0.6262], ["Ti", "2a", 0, 0, 0.1311], ["Ti", "2a", 0, 0, 0.3797], ["Ti", "2a", 0, 0, 0.877], ["Ti", "4b", 0, 0.5, 0.1319], ["Ti", "4b", 0, 0.5, 0.3809], ["O", "2a", 0, 0, 0.2435], ["O", "2a", 0, 0, 0.4927], ["O", "2a", 0, 0, 0.7496], ["O", "2a", 0, 0, 0.9913], ["O", "4b", 0, 0.5, 0.2432], ["O", "4b", 0, 0.5, 0.4914], ["O", "8d", 0.2488, 0, 0.3715], ["O", "8d", 0.2488, 0, 0.1221], ["O", "8d", 0.2513, 0, 0.8718], ["O", "8d", 0.2582, 0, 0.6202]], "relaxed_in": "r²SCAN", "starting_structure": "an ordered model of a disordered alloy, made by putting other elements into a structure from the Materials Project or the Crystallography Open Database and relaxing it with the learned potential PET-OMat"}, "ground_state": {"method": "r²SCAN", "program": "our DFT code", "energy_above_hull_meV_per_atom": 6, "magnetic_order": "none"}, "notes_on_the_results": {"notes": ["The highest energy at which Ba 5p holds most of the states is −9.90 eV, and the next band begins 5.25 eV above that."]}, "run_times": {"this_property": ["Our DFT code, r²SCAN single point with density of states, 2 runs (40 atoms, 4×4×4 k-mesh, 8×8×8 k-mesh for the density of states): 2.0 to 2.2 min each on 16 vCPUs (AMD EPYC).", "Of these, the runs added for the analysis of the shells (methods run: r²SCAN) used 33 vCPU-minutes.", "Of these, the runs added for the analysis of the band edges (methods run: r²SCAN) used 36 vCPU-minutes.", "A calculation may also rest on runs that weren't added for it."]}}